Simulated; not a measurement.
{"material": "amorphous MgSiO₃ on GaN", "family": "amorphous insulators on GaN and silicon carbide", "design": {"channel": "GaN", "host": "Si", "guest": "Mg", "share": 0.5, "nitrogen": 0}, "what": "one cell of amorphous MgSiO₃", "formula": "Mg24O72Si24", "method": "Quenched from the melt with the learned potential PET-MAD, which also gave the vibrations, and relaxed with its cell in r²SCAN (our DFT code). The gap with vibrations is from one snapshot, so its difference from the gap at rest is noisy. A gap is at Γ. It passes over one filled level for every 20 anions, and up to as many empty ones that are spread over fewer than ten atoms. The optical permittivity is from r²SCAN in VASP.", "check_against_measurements": {"summary": "Barriers for holes were compared with 18 photoemission values from three groups, mostly of simple oxides on GaN. A change of insulator within one group's values was 0.63 eV off, against 1.03 eV for predicting no change, but among the metal oxides alone it was hardly better than predicting no change. Barriers for electrons failed the same check (1.6 eV off, no better than no change), and oxynitrides, the interface's own dipole and the other properties are unchecked.", "properties": {"barrier for holes": {"bar": "missed, with an error in a change of 0.63 eV, where 0.5 was allowed and predicting no change gives 1.03", "least_change_taken_as_resolved": "0.65 eV"}}, "failed": {"barrier for electrons": "an error in a change of 1.63 eV, against a bar of 0.50 and 1.60 for predicting no change"}}, "known_limit": "Against 12 measured cases on GaN and SiC, ten of this method's conduction edges were within about 0.8 eV, as often high as low. MgO's was about 3 eV too low, and that of an oxide of Al and Ti 1.5 eV too high. So a change in the barrier for electrons between insulators was no better than predicting none.", "caveats": ["By our own rule, a cell is partly crystallised if its cations' strongest Bragg peak is over half a perfect crystal's. Glassy ones have 0.15 to 0.4 of it, and some lie between.", "The hybrid's gaps of these glasses can miss those of real films by about 2 eV either way. Silica's is 9.9 eV against a measured 8.9 (Afanas'ev and Stesmans, 2000), and MgO's barriers on GaN are 2.3 eV for holes and 0.1 for electrons, against a measured 1.2 and 2.8 (Supardan and colleagues, 2019)."], "quench_ps": 13.8, "partly_crystallised": false, "density_g_cm3": 2.533, "optical_permittivity_zz": 2.368, "gap_ev": {"r2scan": 4.507, "hse06": 5.605, "dielectric_dependent_pbe0": 8.084, "dielectric_dependent_pbe0_with_vibrations": 7.8}, "cations": {"Mg": {"anions_around": 4.417, "median_bond_angstrom": 2.016}, "Si": {"anions_around": 4.0, "median_bond_angstrom": 1.624}}, "largest_force_left_ev_angstrom": 0.025, "structure_from_learned_potential": {"lattice_angstrom": [[11.669, 0.0, 0.0], [0.0, 11.669, 0.0], [0.0, 0.0, 11.669]], "sites_fractional": [["O", 0.662, 0.9662, 0.2573], ["Mg", 0.7127, 0.3254, 0.475], ["Si", 0.1084, 0.9429, 0.3466], ["Mg", 0.2466, 0.1193, 0.8783], ["Si", 0.4237, 0.9425, 0.9991], ["O", 0.0673, 0.5942, 0.9587], ["O", 0.1661, 0.5586, 0.6741], ["O", 0.8085, 0.9525, 0.8364], ["O", 0.205, 0.9955, 0.4344], ["Si", 0.9542, 0.0723, 0.1906], ["O", 0.0866, 0.3584, 0.2697], ["Si", 0.1061, 0.645, 0.0879], ["O", 0.6842, 0.3222, 0.3092], ["O", 0.5298, 0.1642, 0.3474], ["Si", 0.8182, 0.1154, 0.5231], ["Mg", 0.7088, 0.5232, 0.5954], ["O", 0.8768, 0.9596, 0.2139], ["Mg", 0.8982, 0.515, 0.4298], ["O", 0.4845, 0.3997, 0.3526], ["Si", 0.5049, 0.7394, 0.8341], ["O", 0.1259, 0.3279, 0.6582], ["O", 0.041, 0.5766, 0.1854], ["O", 0.582, 0.4214, 0.5498], ["O", 0.2166, 0.4323, 0.8452], ["O", 0.9034, 0.2, 0.2024], ["O", 0.6231, 0.6444, 0.3076], ["Si", 0.5514, 0.2884, 0.2925], ["O", 0.1357, 0.7684, 0.8164], ["Si", 0.6902, 0.711, 0.4017], ["O", 0.7142, 0.0747, 0.06], ["O", 0.4904, 0.8531, 0.9156], ["O", 0.5661, 0.7863, 0.7153], ["Si", 0.4599, 0.4386, 0.487], ["O", 0.5056, 0.9662, 0.5904], ["O", 0.8821, 0.4486, 0.2756], ["O", 0.439, 0.5269, 0.1262], ["O", 0.332, 0.1618, 0.7379], ["O", 0.1582, 0.9814, 0.8959], ["Mg", 0.9072, 0.7909, 0.4891], ["Si", 0.1251, 0.4386, 0.7424], ["O", 0.0748, 0.4896, 0.4681], ["O", 0.0237, 0.8625, 0.4113], ["Si", 0.7075, 0.3161, 0.9203], ["Mg", 0.2742, 0.7243, 0.7023], ["Mg", 0.7885, 0.3307, 0.1808], ["Si", 0.7839, 0.939, 0.3146], ["Mg", 0.2973, 0.7997, 0.202], ["Mg", 0.5382, 0.102, 0.496], ["Si", 0.9991, 0.44, 0.2022], ["O", 0.7787, 0.6336, 0.4789], ["O", 0.9899, 0.4502, 0.7736], ["O", 0.61, 0.7853, 0.4909], ["O", 0.6708, 0.4286, 0.84], ["Mg", 0.7557, 0.0977, 0.905], ["O", 0.2876, 0.504, 0.2873], ["O", 0.9685, 0.3909, 0.0744], ["Si", 0.1111, 0.5954, 0.5483], ["Mg", 0.0002, 0.2313, 0.0221], ["O", 0.4961, 0.2714, 0.1674], ["O", 0.7881, 0.8062, 0.3579], ["O", 0.9157, 0.2108, 0.4916], ["O", 0.1832, 0.2274, 0.4362], ["Mg", 0.146, 0.9418, 0.0653], ["Mg", 0.4621, 0.1952, 0.8529], ["O", 0.3631, 0.1286, 0.5086], ["Mg", 0.9587, 0.335, 0.6123], ["Mg", 0.7748, 0.8044, 0.9288], ["O", 0.698, 0.8462, 0.0615], ["O", 0.3727, 0.7304, 0.3301], ["O", 0.0452, 0.0656, 0.3005], ["O", 0.2459, 0.9023, 0.6954], ["Si", 0.7068, 0.5641, 0.8568], ["O", 0.5113, 0.979, 0.1067], ["Si", 0.8774, 0.9461, 0.7151], ["O", 0.2357, 0.4322, 0.0697], ["Mg", 0.0254, 0.2248, 0.3579], ["Mg", 0.934, 0.4722, 0.9316], ["O", 0.6052, 0.657, 0.8915], ["Si", 0.3536, 0.6894, 0.4585], ["Si", 0.2687, 0.1187, 0.4032], ["O", 0.388, 0.6786, 0.8066], ["O", 0.3898, 0.3219, 0.9439], ["Mg", 0.2713, 0.2546, 0.6028], ["O", 0.8127, 0.0135, 0.4275], ["Mg", 0.4504, 0.1121, 0.2028], ["Mg", 0.3491, 0.0209, 0.639], ["O", 0.242, 0.6488, 0.1182], ["Mg", 0.2061, 0.3965, 0.3873], ["O", 0.8504, 0.0657, 0.6488], ["Mg", 0.5081, 0.3884, 0.0541], ["O", 0.3136, 0.8883, 0.0618], ["O", 0.6277, 0.2118, 0.8701], ["O", 0.6789, 0.3597, 0.049], ["O", 0.0228, 0.0653, 0.0713], ["Si", 0.2546, 0.3543, 0.9543], ["O", 0.3062, 0.1131, 0.2733], ["O", 0.1668, 0.2455, 0.9578], ["Si", 0.3038, 0.5191, 0.1536], ["O", 0.3979, 0.7718, 0.5641], ["O", 0.7485, 0.6036, 0.7302], ["O", 0.0177, 0.9446, 0.727], ["O", 0.1606, 0.8875, 0.2305], ["Si", 0.6566, 0.9639, 0.1138], ["O", 0.6913, 0.1708, 0.5312], ["O", 0.8436, 0.8372, 0.6376], ["Mg", 0.4791, 0.5743, 0.2879], ["O", 0.83, 0.4186, 0.5485], ["O", 0.4378, 0.5775, 0.4692], ["Mg", 0.8852, 0.6865, 0.6988], ["O", 0.9194, 0.746, 0.8559], ["O", 0.2213, 0.6713, 0.5027], ["O", 0.8392, 0.263, 0.9163], ["Si", 0.139, 0.9099, 0.7811], ["O", 0.3954, 0.0633, 0.9384], ["Si", 0.5266, 0.8303, 0.5906], ["Si", 0.0414, 0.7247, 0.908], ["O", 0.3409, 0.3863, 0.5277], ["O", 0.0691, 0.7765, 0.0399], ["O", 0.8057, 0.5743, 0.9496], ["O", 0.996, 0.6674, 0.5723]]}, "structure_after_r2scan": {"lattice_angstrom": [[11.611, 0.216, -0.018], [0.216, 11.69, -0.153], [-0.018, -0.153, 11.644]], "sites_fractional": [["O", 0.6571, 0.961, 0.2607], ["Mg", 0.7193, 0.3235, 0.4759], ["Si", 0.1093, 0.9464, 0.3476], ["Mg", 0.2504, 0.1182, 0.876], ["Si", 0.4222, 0.9344, 0.9964], ["O", 0.0769, 0.5949, 0.9518], ["O", 0.1496, 0.5529, 0.6782], ["O", 0.8088, 0.9429, 0.8438], ["O", 0.2095, 0.9982, 0.4318], ["Si", 0.9485, 0.0779, 0.1976], ["O", 0.0855, 0.3588, 0.2632], ["Si", 0.1065, 0.6478, 0.0844], ["O", 0.6858, 0.3233, 0.3114], ["O", 0.5327, 0.1683, 0.3517], ["Si", 0.8144, 0.1122, 0.5316], ["Mg", 0.707, 0.5277, 0.5897], ["O", 0.8738, 0.9654, 0.2187], ["Mg", 0.9043, 0.5185, 0.4334], ["O", 0.4837, 0.4025, 0.3525], ["Si", 0.4992, 0.7282, 0.8258], ["O", 0.1214, 0.3248, 0.6537], ["O", 0.0379, 0.5789, 0.1759], ["O", 0.5838, 0.4234, 0.5504], ["O", 0.2174, 0.4245, 0.8409], ["O", 0.8965, 0.2056, 0.2189], ["O", 0.6228, 0.6478, 0.3057], ["Si", 0.554, 0.2886, 0.2943], ["O", 0.1461, 0.7761, 0.8156], ["Si", 0.6926, 0.7138, 0.399], ["O", 0.6997, 0.0678, 0.0655], ["O", 0.4886, 0.8378, 0.9162], ["O", 0.5646, 0.7789, 0.7119], ["Si", 0.4601, 0.4415, 0.4883], ["O", 0.51, 0.9712, 0.5991], ["O", 0.8821, 0.4588, 0.2751], ["O", 0.4386, 0.5231, 0.1275], ["O", 0.3338, 0.1646, 0.7372], ["O", 0.1519, 0.9914, 0.8976], ["Mg", 0.9111, 0.8002, 0.4874], ["Si", 0.1195, 0.4332, 0.7433], ["O", 0.0831, 0.494, 0.4598], ["O", 0.0306, 0.867, 0.4157], ["Si", 0.7181, 0.3093, 0.922], ["Mg", 0.2747, 0.7416, 0.689], ["Mg", 0.7887, 0.3389, 0.184], ["Si", 0.782, 0.9379, 0.317], ["Mg", 0.2985, 0.8034, 0.1988], ["Mg", 0.5393, 0.1041, 0.4997], ["Si", 0.9976, 0.444, 0.1983], ["O", 0.7767, 0.6348, 0.4794], ["O", 0.985, 0.4387, 0.7829], ["O", 0.612, 0.7944, 0.4868], ["O", 0.7111, 0.4225, 0.8397], ["Mg", 0.7536, 0.0882, 0.9152], ["O", 0.2847, 0.505, 0.2868], ["O", 0.9609, 0.3931, 0.0708], ["Si", 0.1121, 0.5942, 0.5497], ["Mg", 0.0004, 0.2301, 0.0135], ["O", 0.5015, 0.2682, 0.1679], ["O", 0.7923, 0.8037, 0.3544], ["O", 0.9115, 0.2042, 0.5011], ["O", 0.1839, 0.2304, 0.4304], ["Mg", 0.142, 0.9463, 0.0651], ["Mg", 0.4655, 0.1891, 0.8523], ["O", 0.364, 0.1294, 0.5065], ["Mg", 0.9495, 0.3283, 0.6266], ["Mg", 0.7917, 0.7874, 0.9388], ["O", 0.7038, 0.837, 0.0649], ["O", 0.3651, 0.7291, 0.3305], ["O", 0.0419, 0.0687, 0.3059], ["O", 0.2427, 0.9152, 0.6954], ["Si", 0.7096, 0.563, 0.8534], ["O", 0.5071, 0.9662, 0.108], ["Si", 0.8718, 0.9435, 0.7199], ["O", 0.2335, 0.436, 0.0671], ["Mg", 0.0207, 0.2315, 0.3604], ["Mg", 0.933, 0.4894, 0.9363], ["O", 0.5869, 0.6301, 0.8799], ["Si", 0.3524, 0.6934, 0.4601], ["Si", 0.2708, 0.1189, 0.3993], ["O", 0.3808, 0.6775, 0.7903], ["O", 0.3902, 0.3163, 0.9459], ["Mg", 0.2737, 0.2592, 0.6011], ["O", 0.8074, 0.0074, 0.4361], ["Mg", 0.4593, 0.1099, 0.204], ["Mg", 0.3479, 0.0244, 0.6358], ["O", 0.2415, 0.651, 0.1197], ["Mg", 0.2077, 0.3953, 0.3801], ["O", 0.8407, 0.065, 0.6593], ["Mg", 0.5092, 0.3819, 0.0538], ["O", 0.309, 0.8879, 0.0562], ["O", 0.6304, 0.214, 0.8712], ["O", 0.6825, 0.362, 0.0478], ["O", 0.0154, 0.0697, 0.0768], ["Si", 0.2541, 0.3525, 0.9535], ["O", 0.3121, 0.1075, 0.2701], ["O", 0.1683, 0.2454, 0.9586], ["Si", 0.3028, 0.5197, 0.1539], ["O", 0.3979, 0.7851, 0.5582], ["O", 0.7494, 0.6033, 0.7283], ["O", 0.013, 0.9432, 0.7271], ["O", 0.1575, 0.8897, 0.2282], ["Si", 0.6529, 0.954, 0.1161], ["O", 0.6882, 0.1748, 0.5373], ["O", 0.8385, 0.8395, 0.6351], ["Mg", 0.4813, 0.5748, 0.288], ["O", 0.8345, 0.4211, 0.5467], ["O", 0.4388, 0.5811, 0.472], ["Mg", 0.8797, 0.6876, 0.6888], ["O", 0.9304, 0.7401, 0.8427], ["O", 0.2254, 0.673, 0.5205], ["O", 0.8434, 0.2386, 0.925], ["Si", 0.1364, 0.9169, 0.7828], ["O", 0.4002, 0.0544, 0.9325], ["Si", 0.5287, 0.8344, 0.5908], ["Si", 0.052, 0.7245, 0.8994], ["O", 0.3429, 0.3893, 0.5284], ["O", 0.0667, 0.7783, 0.0348], ["O", 0.8017, 0.6009, 0.9491], ["O", 0.9937, 0.6693, 0.5641]]}, "run_times": ["r²SCAN and HSE06 on the channel's crystal in our DFT code (4 atoms): 11 s on 16 vCPUs (Intel Xeon).", "melt, quench and vibrations of the glass with PET-MAD, 6 runs (120 atoms): 3,242 to 4,259 s each on 4 vCPUs (AMD EPYC).", "r²SCAN relaxation of the glass in our DFT code, 6 runs (120 atoms): 161 to 710 s each on 16 vCPUs (Intel Xeon).", "levels of the glass in our DFT code, once with HSE06 and twice with dielectric-dependent PBE0, 6 runs (120 atoms): 285 to 844 s each on 16 vCPUs (AMD EPYC, Intel Xeon).", "melt and quench of the insulator on the channel with PET-MAD, 10 runs (307 atoms): 911 to 2,134 s each on 16 vCPUs (AMD EPYC, Intel Xeon).", "r²SCAN relaxation of the stack in our DFT code, 10 runs (397 atoms): 292 to 1,177 s each on 16 vCPUs (AMD EPYC, Intel Xeon)."]}